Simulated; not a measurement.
{"formula": "La4Mg3In", "space_group": "R-3m", "property": "electric field gradients and quadrupole couplings", "method": {"name": "r²SCAN", "program": "dft", "known_error": "In our tests on 74 crystals, 83 quadrupole couplings of various elements lay typically 10% from the measured ones, and within 25% four times in five, though small ones can be far off."}, "notes": ["The gradients are for atoms at rest. Vzz is the tensor's principal value of largest size. A coupling is the size of eQVzz/h, for the isotope's tabulated quadrupole moment Q (Stone, IAEA, INDC(NDS)-0833, 2021). A site's number counts its element's sites in the structure's order.", "Spin–orbit coupling is left out, which can move the gradients at and beside In. In our tests it moved some heavy elements' by next to nothing, and Bi's in Bi₂Se₃ by over half."], "caution": "Some of these results are doubtful; see the notes after them.", "structure": {"cell": {"a": 5.609, "c": 27.525}, "sites": [["La", "6c", 0, 0, 0.1252], ["La", "6c", 0, 0, 0.3753], ["Mg", "3a", 0, 0, 0], ["Mg", "6c", 0, 0, 0.2523], ["In", "3b", 0, 0, 0.5]], "relaxed_in": "r²SCAN", "starting_structure": "a calculated one from the Alexandria database"}, "values": {"sites": {"La1": {"Vzz_1e21_V_per_m2": 1.23, "asymmetry": 0.0, "isotope": "139La", "quadrupole_coupling_size_MHz": 6.11, "highest_NQR_line_MHz": 1.31}, "La2": {"Vzz_1e21_V_per_m2": -1.61, "asymmetry": 0.0, "isotope": "139La", "quadrupole_coupling_size_MHz": 8.02, "highest_NQR_line_MHz": 1.72}, "Mg1": {"Vzz_1e21_V_per_m2": 0.01}, "Mg2": {"Vzz_1e21_V_per_m2": 0.07, "asymmetry": 0.0, "isotope": "25Mg", "quadrupole_coupling_size_MHz": 0.346, "highest_NQR_line_MHz": 0.104}, "In": {"Vzz_1e21_V_per_m2": -0.65, "asymmetry": 0.0, "Vzz_axis": "along c (towards a neighbouring La)", "isotope": "115In", "quadrupole_coupling_size_MHz": 12.0, "highest_NQR_line_MHz": 2.01}}}, "ground_state": {"method": "r²SCAN", "program": "dft", "energy_above_hull_meV_per_atom": 12, "magnetic_order": "none"}, "notes_on_the_results": {"notes": ["By Löwdin's projections, In's p orbital along the axis of Vzz holds 0.86 electrons, and the two across it 0.84 each on average. These counts move charge from anions to cations, so they compare only between sites with like neighbours, and to about 0.03 electron. In our tests an imbalance of under 0.2 electron followed the gradient poorly.", "At La1, La2, Mg1 and Mg2, a coarser mesh of k-points may change the gradient by up to a quarter, or by 0.04 × 10²¹ V/m² where it is small.", "At Mg1 the asymmetry comes out as 0.00, and 25Mg's coupling and highest NQR line as 0.035 and 0.011 MHz. Only Vzz is given as a value, and it shows only that the gradient is near zero, since in a metal so small a one may be mostly the k-mesh's noise."]}, "run_times": {"this_property": ["r²SCAN single point with electric field gradients, 2 runs (8 atoms): 11 s (864 k-points) and 14 s (1,728 k-points) on 16 vCPUs (AMD EPYC).", "r²SCAN single point (8 atoms, 392 k-points): 22 s on 4 vCPUs (AMD EPYC).", "Together these used 8.1 vCPU-minutes."]}}